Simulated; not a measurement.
{"formula": "BaTe3", "space_group": "P-42_1m", "property": "point defect", "of": {"defect": "N on Te's site", "site": ["Te", "4e", 0.2001, 0.7001, 0.4961]}, "method": {"name": "r²SCAN+rVV10 supercell at one k-point, searched from several starting structures in PBEsol, corrected for its size, and set against HSE06's band edges", "program": "VASP 6.6.1, with our DFT code for the band edges and the permittivity, and pydefect 0.10.1 for the correction", "known_error": "Twenty-four acceptors' levels were 0.26 eV from measured ones on average, and mostly too deep; formation energies were 0.5 eV off for Schottky and Frenkel pairs, nearly all in halides, and a like calculation of neutral oxygen vacancies was 0.8 eV off."}, "notes": ["N₂ is taken as no richer than at 1000 K and 1 bar, and all else is at 0 K.", "The remaining notes are on the crystal's structure and ground state.", "Without spin–orbit coupling, a narrow gap in r²SCAN+rVV10 of a compound of Sb, Te, Hg or Tl can be too wide as well as too narrow."], "caution": "Some of these results are doubtful; see the notes after them.", "structure": {"cell": {"a": 7.967, "c": 4.415}, "sites": [["Ba", "2a", 0, 0, 0], ["Te", "2c", 0, 0.5, 0.1175], ["Te", "4e", 0.2001, 0.7001, 0.4961]], "relaxed_in": "r²SCAN+rVV10", "starting_structure": "a calculated one from the Materials Project"}, "values": {"host_band_gap_eV": 1.5, "stable_charges": [1, 0, -1], "transition_levels": [{"charges": "+1/0", "above_valence_band_eV": 0.21, "below_conduction_band_eV": 1.28}, {"charges": "0/-1", "above_valence_band_eV": 0.66, "below_conduction_band_eV": 0.84}], "formation_energy_with_fermi_level_at_valence_band_top_eV": {"+1": 3.67, "0": 3.88, "-1": 4.53}, "formation_energy_with_fermi_level_in_mid_gap_eV": 3.79, "growth_for_these_energies": {"favours_the_defect": "most", "chemical_potentials_from_elements_at_0_K_eV": {"N": -1.03, "Te": -0.04}, "in_equilibrium_with": ["N₂ gas at 1000 K and 1 bar", "solid BaTe₂ from the Materials Project"]}, "unpaired_electrons": {"+1": 0, "0": 1, "-1": 0}, "capture_of_a_carrier": {"charge_before": 0, "captures": "electron", "zero_phonon_line_eV": 0.84, "relaxation_energy_eV": 0.2, "mean_phonon_energy_meV": 39, "huang_rhys_factor": null, "classical_barrier_to_nonradiative_capture_eV": 0.5, "emission_peak_if_radiative_eV": 0.64, "emission_width_at_300_K_eV": 0.26}}, "ground_state": {"method": "r²SCAN+rVV10", "program": "our DFT code", "energy_above_hull_meV_per_atom": 0, "magnetic_order": "none"}, "notes_on_the_results": {"notes": ["Charges from +1 to −1 were calculated, in a supercell of 48 atoms whose images lie 11.3 Å apart. There, at one mean-value k-point, away from Γ, VASP relaxed ten defect structures with PBEsol, and then, with r²SCAN+rVV10, the best at each charge that the defect held. A relaxation stops, often at its first step in the second functional, once it is predicted to gain under 4 meV more in the first or 8 meV in the second, and that gain is counted. One that runs out of steps may have up to 50 meV left. The size correction (after Kumagai and Oba) uses a static permittivity of 20 to 25 by axis. Of two sites it is on the one that is lowest at a charge of −1, by 0.34 eV in PBEsol. Its other charges were started only there, and on another site its levels may differ.", "Aligned by the mean electrostatic potential, HSE06's valence-band top lies 0.26 eV below r²SCAN+rVV10's, and its conduction-band bottom 0.19 eV above r²SCAN+rVV10's, whose gap is 1.05 eV with the supercell's settings. These values leave out spin–orbit coupling, which narrows the ground state's gap by 0.10 eV. Unless it is said below, a deep level stays put while those edges move, so its depth changes by that edge's shift.", "At a charge of −1, it has 2 Te at 1.95 to 2.35 Å, where Te had 1 Te at 2.81 Å, and lies 1.2 Å off the site, and one Te atom has moved 1.3 Å towards the defect's site. At a charge of 0, with one unpaired electron and 65% of the atoms' spin on one N and one Te, it has 1 Te at 1.93 Å, where Te had 1 Te at 2.81 Å, and lies 1.2 Å off the site, and one Te atom has moved 1.4 Å towards the defect's site. At a charge of +1, it has 1 Te at 1.90 Å, where Te had 1 Te at 2.81 Å, and lies 1.2 Å off the site, and one Te atom has moved 1.4 Å towards the defect's site.", "At a charge of 0 the defect can capture an electron from the conduction-band bottom, which frees 0.84 eV. The atoms then move, by 3.9 amu^½ Å in mass-weighted distance, and give 0.20 eV to phonons, so the emission peaks at 0.64 eV. Of that relaxation, 0.07 eV is the correction for the cell's size, mostly for the ions' polarisation beyond it. The motion and its forces are only those within the cell. By the forces that set off that motion, the phonons' mean energy is 39 meV, and so the Huang–Rhys factor is 5.2. That makes the band 0.21 eV wide at half its height in the cold, and 0.26 eV at 300 K. The two states' parabolas cross 0.50 eV up, which is the classical barrier to capture without light. Any error in HSE06's gap passes into these energies. Stiff modes rule the phonons' mean energy, and far softer ones the atoms' motion, so that Huang–Rhys factor can't be trusted. In our tests in GaN, this method's emission peaks were 0.15 to 0.9 eV too low.", "The level (+1/0) lies inside r²SCAN's own valence band, and would leave the gap if it moved with that edge to HSE06's. Only the nearest neighbours are listed, so longer bonds may be left out."]}, "run_times": {"this_property": ["Our DFT code, r²SCAN single point, 2 runs (8 atoms): 7 s (45 k-points) and 15 s (160 k-points) on 4 vCPUs (AMD EPYC).", "Our DFT code, r²SCAN single point with band energies, 5 runs (8 atoms): from 9 s (45 k-points, bands at 13 k-points) to 17 s (45 k-points, bands at 41 k-points) on 4 vCPUs, summing to 69 s.", "Our DFT code, HSE06 single point with band energies (8 atoms, 54 k-points, bands at 6 k-points): 2.2 min on 16 vCPUs (AMD EPYC).", "Our DFT code, r²SCAN DFPT Γ-point phonons, permittivity and Born charges with their ground state (8 atoms, 80 k-points, further k-points of its own for the field's response): 3.0 min on 4 vCPUs (Intel Xeon 6975P-C).", "pydefect, finite-size charge corrections, 14 runs: 2 to 3 s each on 4 vCPUs (AMD EPYC), summing to 40 s.", "Its runs, timed or not, include those on the perfect crystal, and any on an element, but not those behind its hull of competing phases."]}}